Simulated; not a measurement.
{"formula": "ZnGeO3", "space_group": "R-3", "property": "spin–orbit splittings at the band edges", "method": {"name": "r²SCAN with spin–orbit coupling", "program": "dft", "known_error": "In our tests on 11 semiconductors with no atom heavier than tellurium, r²SCAN's split-off energies were typically 5% under the measured ones (in Carrier and Wei, arXiv:cond-mat/0403409), while its gaps are usually too narrow, and its spin splittings have had only one test against measurement (Sakano et al., arXiv:1205.3005)."}, "notes": ["The bands, and so the gap, were made self-consistent with spin–orbit coupling, with no atom moved.", "The crystal has an inversion, which with time reversal keeps every level twofold, so no band's spins are split.", "Coordinates of k are in the reciprocal axes of the conventional cell.", "The remaining notes are on the crystal's structure and ground state.", "The gap in r²SCAN is typically 20 to 30% too narrow, by our tests."], "caution": "The crystal's structure or ground state is in some doubt; see the notes after the results.", "values": {"r²SCAN_gap_without_the_coupling_eV": 3.19, "r²SCAN_gap_with_the_coupling_eV": 3.19, "valence_top_at": "near k = (0.31, −0.14, 0.26)", "conduction_bottom_at": "Γ", "valence_spin_splitting_meV": 0, "valence_spin_splitting_coefficient_α_eV_Å": 0, "conduction_spin_splitting_meV": 0, "conduction_spin_splitting_coefficient_α_eV_Å": 0}, "structure": {"cell": {"a": 4.966, "c": 13.853}, "sites": [["Zn", "6c", 0, 0, 0.1326], ["Ge", "6c", 0, 0, 0.3437], ["O", "18f", 0.015, 0.3766, 0.9237]], "relaxed_in": "r²SCAN", "starting_structure": "a calculated one from the Materials Project"}, "ground_state": {"method": "r²SCAN", "program": "dft", "energy_above_hull_meV_per_atom": 16, "magnetic_order": "none"}, "notes_on_the_results": {"notes": ["Without the coupling, neither edge is a threefold level that lies clear of the other bands, so no split-off energy is given.", "The remaining notes are on the crystal's structure and ground state.", "Learned potentials relaxed some other structures of this formula and put them higher, and DFT didn't calculate them, so one may still be lower."]}, "run_times": {"this_property": ["r²SCAN+SOC single point with band energies (10 atoms, 98 k-points, with a search for the band edges): 67 s on 16 vCPUs (Intel Xeon)."]}}